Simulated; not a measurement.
{"formula": "KAl(BH4)4", "space_group": "Fddd", "property": "Seebeck coefficient against doping and temperature", "of": {"carriers": "holes"}, "method": {"name": "Boltzmann equation at a constant relaxation time, on r²SCAN's bands with spin–orbit coupling", "program": "The DFT code and BoltzTraP2 26.3.1", "known_error": "In our only tests with gaps over 1 eV in r²SCAN, on three oxides and TiCoSb, whose gaps reach 2.2 eV, it fell short of all 14 measured coefficients, typically by a third."}, "notes": ["BoltzTraP2 interpolated the bands from 119 k-points that symmetry leaves distinct, and misses further points near the edges by about 4 meV.", "Each mass is that of one parabolic band with as many holes and the same conductivity or Seebeck coefficient.", "The values without an axis are for grains of all orientations side by side.", "While one sign of carrier conducts, the coefficient depends on how the relaxation time changes with energy, and not on its length. The second set of values has scattering in proportion to the density of states, which in doped crystals missed measurements by more, nearly always falling short, and sometimes had the wrong sign.", "Doping only moves the Fermi level in the static crystal's bands, which is crude at 10²¹ per cm³. Phonon drag and polarons are left out, and whether the crystal can be so doped or so heated isn't calculated.", "The remaining notes are on the crystal's structure and ground state.", "The gap in r²SCAN is typically 20 to 30% too narrow, by our tests."], "caution": "Some of these results are doubtful; see the notes after them.", "values": {"net_doping_per_cm3": [1e+18, 1e+19, 1e+20, 1e+21], "seebeck_coefficient_microvolt_per_K": {"300 K": [706, 508, 310, 123], "600 K": [782, 584, 386, 192], "900 K": [824, 626, 428, 232]}, "seebeck_coefficient_with_scattering_by_density_of_states_microvolt_per_K": {"300 K": [658, 460, 263, 77], "600 K": [741, 542, 345, 154], "900 K": [791, 593, 395, 201]}, "seebeck_coefficient_by_axis_microvolt_per_K": {"a": {"300 K": [694, 496, 298, 109], "600 K": [774, 575, 378, 186], "900 K": [819, 621, 423, 228]}, "b": {"300 K": [719, 520, 323, 135], "600 K": [785, 587, 389, 193], "900 K": [822, 623, 425, 227]}, "c": {"300 K": [734, 535, 338, 152], "600 K": [802, 604, 406, 209], "900 K": [840, 642, 444, 246]}}, "conductivity_over_relaxation_time_1e18_per_ohm_m_s": {"300 K": [0.0075, 0.074, 0.73, 5.9], "600 K": [0.0047, 0.047, 0.46, 4.1], "900 K": [0.0035, 0.035, 0.34, 3.2]}, "conductivity_over_relaxation_time_by_axis_1e18_per_ohm_m_s": {"a": {"300 K": [0.014, 0.14, 1.4, 11], "600 K": [0.0082, 0.082, 0.81, 7.0], "900 K": [0.0059, 0.059, 0.58, 5.3]}, "b": {"300 K": [0.0043, 0.043, 0.42, 3.7], "600 K": [0.0029, 0.029, 0.29, 2.6], "900 K": [0.0021, 0.021, 0.21, 2.0]}, "c": {"300 K": [0.0038, 0.038, 0.38, 3.5], "600 K": [0.0029, 0.029, 0.29, 2.7], "900 K": [0.0023, 0.023, 0.23, 2.2]}}, "fermi_level_below_the_valence_band_top_eV": {"300 K": [-0.16, -0.1, -0.04, 0.04], "600 K": [-0.37, -0.25, -0.13, -0.01], "900 K": [-0.61, -0.43, -0.25, -0.06]}, "conductivity_mass_in_electron_masses": {"300 K": [3.8, 3.8, 3.9, 4.7], "600 K": [6.0, 6.0, 6.1, 6.9], "900 K": [8.2, 8.2, 8.2, 8.9]}, "seebeck_mass_in_electron_masses": {"300 K": [5.2, 5.2, 5.1, 4.7], "600 K": [4.7, 4.7, 4.7, 4.5], "900 K": [4.3, 4.3, 4.3, 4.2]}, "highest_power_factor_over_relaxation_time_1e10_W_per_m_K2_s": {"300 K": 10, "600 K": 15, "900 K": 17}, "doping_at_that_power_factor_per_cm3": {"300 K": 5e+20, "600 K": 1e+21, "900 K": 1e+21}, "seebeck_coefficient_at_that_power_factor_microvolt_per_K": {"300 K": 179, "600 K": 192, "900 K": 232}, "gap_of_these_bands_eV": 7.1}, "structure": {"origin_choice": 2, "cell": {"a": 9.733, "b": 12.135, "c": 14.653}, "sites": [["K", "8a", 0.125, 0.125, 0.125], ["Al", "8b", 0.125, 0.125, 0.625], ["B", "32h", 0.0233, 0.3074, 0.9774], ["H", "32h", 0.0149, 0.0469, 0.8049], ["H", "32h", 0.013, 0.3437, 0.7914], ["H", "32h", 0.0535, 0.0003, 0.6787], ["H", "32h", 0.1116, 0.279, 0.2909]], "relaxed_in": "r²SCAN", "starting_structure": "a calculated one from the Materials Project"}, "ground_state": {"method": "r²SCAN", "program": "dft", "energy_above_hull_meV_per_atom": 0, "magnetic_order": "none"}, "notes_on_the_results": {"notes": ["The bands have a gap of 7.10 eV, against a gap of 7.10 eV without spin–orbit coupling.", "Within 0.3 eV of their top, the valence bands have maxima at Γ (one valley), at a point near k = (0.52, 0.02, 0.02) (2 valleys, 0.04 eV lower) and at a point near k = (0.33, 1, 0) (2 valleys, 0.09 eV lower). Here k is in the reciprocal axes of the conventional cell. Valleys with a barrier of under 15 meV between them count as one.", "The highest power factor is sought among the dopings of 10¹⁷ to 10²¹ per cm³ that give the coefficient the carriers' own sign, and leave the Fermi level within 0.5 eV of the gap. At 600 and 900 K it is still rising at one of those limits."]}, "run_times": {"this_property": ["r²SCAN+SOC single point with band energies, 3 runs (44 atoms, 3×3×3 k-mesh): from 14 s (bands at 24 k-points) to 65 s (bands at 124 k-points) on 16 vCPUs, summing to 97 s.", "BoltzTraP2, band interpolation and Boltzmann transport (44 atoms, 21 bands, 119 irreducible k-points): 6 s on 4 vCPUs (AMD EPYC).", "BoltzTraP2, band interpolation and search for valleys (44 atoms, 21 bands, 119 irreducible k-points): 2 s on 4 vCPUs (AMD EPYC).", "Together these used 26 vCPU-minutes."]}}